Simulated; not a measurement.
{"formula": "Ag2InF5", "space_group": "Pnma", "property": "electric field gradients and quadrupole couplings", "method": {"name": "r²SCAN", "program": "dft", "known_error": "In our tests on 74 crystals, 83 quadrupole couplings of various elements lay typically 10% from the measured ones, and within 25% four times in five, though small ones can be far off."}, "notes": ["The gradients are for atoms at rest. Vzz is the tensor's principal value of largest size. A coupling is the size of eQVzz/h, for the isotope's tabulated quadrupole moment Q (Stone, IAEA, INDC(NDS)-0833, 2021). A site's number counts its element's sites in the structure's order.", "Spin–orbit coupling is left out, which can move the gradients at and beside In. In our tests it moved some heavy elements' by next to nothing, and Bi's in Bi₂Se₃ by over half.", "The remaining notes are on the crystal's structure and ground state.", "r²SCAN puts Cu's and Ag's filled d levels too high, so such a compound's gap is typically 1 to 2 eV too narrow, and can close."], "caution": "Some of these results are doubtful; see the notes after them.", "structure": {"cell": {"a": 10.078, "b": 6.843, "c": 6.192}, "sites": [["Ag", "8d", 0.1711, 0.006, 0.0437], ["In", "4c", 0.0043, 0.25, 0.5698], ["F", "4c", 0.0152, 0.25, 0.9131], ["F", "4c", 0.1736, 0.25, 0.3782], ["F", "4c", 0.3034, 0.25, 0.8304], ["F", "8d", 0.0764, 0.5403, 0.6564]], "relaxed_in": "r²SCAN", "starting_structure": "a calculated one from the Alexandria database"}, "values": {"sites": {"Ag": {"Vzz_1e21_V_per_m2": -3.28, "asymmetry": 0.76}, "In": {"Vzz_1e21_V_per_m2": -5.36, "asymmetry": 0.11, "Vzz_axis": "at 16° to its shortest bond (to F)", "isotope": "115In", "quadrupole_coupling_size_MHz": 100, "highest_NQR_line_MHz": 16.7}, "F1": {"Vzz_1e21_V_per_m2": 4.71, "asymmetry": 0.0}, "F2": {"Vzz_1e21_V_per_m2": 6.19, "asymmetry": 0.04}, "F3": {"Vzz_1e21_V_per_m2": 4.33, "asymmetry": 0.44}, "F4": {"Vzz_1e21_V_per_m2": -5.18, "asymmetry": 0.99}}}, "ground_state": {"method": "r²SCAN", "program": "dft", "energy_above_hull_meV_per_atom": 0, "magnetic_order": "none"}, "notes_on_the_results": {"notes": ["Among the atoms of In, Vzz lies along 2 different directions.", "By Löwdin's projections, In's p orbital along the axis of Vzz holds 0.35 electrons, and the two across it 0.34 each on average. These counts move charge from anions to cations, so they compare only between sites with like neighbours, and to about 0.03 electron. In our tests an imbalance of under 0.2 electron followed the gradient poorly.", "Where the asymmetry is near 1, Vzz's sign and axis say little."]}, "run_times": {"this_property": ["r²SCAN single point with electric field gradients (32 atoms, 90 k-points): 20 s on 16 vCPUs (Intel Xeon).", "r²SCAN single point (32 atoms, 90 k-points): 30 s on 16 vCPUs (Intel Xeon).", "Together these used 13 vCPU-minutes."]}}